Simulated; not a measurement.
{"formula": "Ba2Bi2O7", "space_group": "Imma", "property": "point defect", "of": {"defect": "Dy on Bi's site", "site": ["Bi", "4d", 0.25, 0.25, 0.75]}, "method": {"name": "HSE06 supercell at one k-point, with the atoms held where r²SCAN left them after a search in PBEsol, and corrected for its size, with the 4f electrons of Dy held in the core, as many as Dy³⁺ has", "program": "VASP 6.6.1, with our DFT code for the band gap and the permittivities, and pydefect 0.10.1 for the correction", "known_error": "This sort of defect wasn't checked systematically, but donors' levels deeper than 0.1 eV were 0.3 eV from measured ones on average, and anion vacancies' 0.5 eV; any level at which the 4f shell of Dy gains or loses an electron is missing, and so is any charge that needs one."}, "notes": ["Only the nearest neighbours are listed, so longer bonds may be left out."], "caution": "Some of these results are doubtful; see the notes after them.", "structure": {"cell": {"a": 8.011, "b": 11.038, "c": 8.175}, "sites": [["Ba", "4a", 0, 0, 0], ["Ba", "4c", 0.25, 0.25, 0.25], ["Bi", "4b", 0, 0, 0.5], ["Bi", "4d", 0.25, 0.25, 0.75], ["O", "4e", 0, 0.25, 0.8512], ["O", "8h", 0, 0.0915, 0.2851], ["O", "16j", 0.204, 0.1192, 0.5673]], "relaxed_in": "r²SCAN", "starting_structure": "a guess, made by putting other elements into another crystal's structure, and relaxing or resizing it with learned potentials"}, "values": {"host_band_gap_eV": 1.43, "stable_charges": null, "transition_levels": [{"charges": "+1/-2", "above_valence_band_eV": null, "below_conduction_band_eV": null}]}, "ground_state": {"method": "r²SCAN", "program": "our DFT code", "energy_above_hull_meV_per_atom": 0, "magnetic_order": "none"}, "notes_on_the_results": {"notes": ["Charges from +2 to −2 were calculated, in a supercell of 88 atoms whose images lie 11.4 Å apart. There, at one mean-value k-point, away from Γ, VASP relaxed 15 defect structures with PBEsol, and then, with r²SCAN, the best at each charge that the defect held. A relaxation stops, often at its first step in the second functional, once it is predicted to gain under 4 meV more in the first or 8 meV in the second, and that gain is counted. One that runs out of steps may have up to 50 meV left. The size correction (after Kumagai and Oba) uses a static permittivity of 16.5 to 19.4 by axis. Of two sites it is on the one that is lowest at a charge of −2, by 0.44 eV in PBEsol. Its other charges were started only there, and on another site its levels may differ.", "VASP then ran HSE06 on four of the defect's structures and on the perfect cell, with the atoms held. Those are the states that were stable in r²SCAN or might become so, and the hybrid hasn't tested any other charge. The valence-band top is the perfect cell's highest level, moved by r²SCAN's step from its k-point to the true top, and the gap of 1.4 eV is HSE06's by our DFT code. These values leave out spin–orbit coupling, which widens the ground state's gap by 0.03 eV.", "The study in r²SCAN has these doubts. The closed shell at a charge of 0 came out unstable beside a stable open one, from whose structure it wasn't started. So a lower form or spin of it may have been missed, and its energy and levels aren't settled. That charge may be the lowest in mid-gap, so the energy there isn't settled. The hybrid ran only on its structures, so a level beside a charge of 0 isn't settled here either.", "As the Fermi level rises through the gap, the defect's charge seems to go from +1 to −2. (+1/−2) isn't settled, and came out 1.16 eV above the valence-band top and 0.27 eV below the conduction-band bottom. It takes more than one electron at once (negative U), and there the charge 0 lies 0.19 eV higher and −1 lies 0.69 eV higher.", "Counting from the valence-band top, the study from r²SCAN's energies, in the same gap, has (+1/−2) at 1.08 eV. Not all of that study's levels are settled.", "At a charge of −2, it has 6 O at 2.22 to 2.28 Å, where Bi had 6 O at 2.11 to 2.17 Å. At a charge of +1, with one unpaired electron and 86% of the atoms' spin on two O, it has 6 O at 2.08 to 2.39 Å, where Bi had 6 O at 2.11 to 2.17 Å, and lies 0.3 Å off the site, and 2 O atoms have moved 0.9 Å off their sites, and two O have formed a bond of 1.36 Å.", "At a charge of +1, HSE06 leaves a force of 1.4 eV/Å, net of any in the perfect cell, on an atom, so that state might gain up to some tenths of an eV by relaxing.", "The 4f electrons of Dy are held in the core, so any band edge, level or trapping that they would bring is left out. That near the conduction-band bottom, and at so high a charge, (+1/−2) may not lie in the gap at all, given the error of the correction for the cell's size.", "The remaining notes are on the crystal's structure and ground state.", "At its size, the gap in r²SCAN is typically 20 to 40% too narrow, by our tests, and can be under half the real one."]}, "run_times": {"this_property": ["Our DFT code, r²SCAN single point (22 atoms, 3×3×3 k-mesh): 15 s on 4 vCPUs (AMD EPYC).", "Our DFT code, HSE06 single point with band energies (22 atoms, 48 k-points, bands at 3 k-points): 19 min on 16 vCPUs (AMD EPYC).", "Our DFT code, r²SCAN single point with band energies (22 atoms, 4×4×4 k-mesh, bands at 4 k-points): 18 s on 4 vCPUs (AMD EPYC).", "Our DFT code, r²SCAN DFPT Γ-point phonons, permittivity and Born charges with their ground state (22 atoms, 4×4×4 k-mesh, further k-points of its own for the field's response): 2.5 min on 16 vCPUs (AMD EPYC).", "pydefect, finite-size charge corrections, 19 runs: 2 to 3 s each on 4 vCPUs, summing to 46 s.", "Its runs, timed or not, include those on the perfect crystal, and the semilocal search for the defect's structures."]}}